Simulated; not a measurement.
{"material": "amorphous Y₀.₆B₀.₄O₀.₉₁N₀.₃₉ on GaN", "family": "amorphous insulators on GaN and silicon carbide", "design": {"channel": "GaN", "host": "Y", "guest": "B", "share": 0.4, "nitrogen": 0.3}, "what": "one periodic stack of amorphous Y₀.₆B₀.₄O₀.₉₁N₀.₃₉ and GaN(0001), with two interfaces", "formula": "Ga120Y30B20H18N142O51", "method": "Quenched from the melt with the learned potential PET-MAD, and partly relaxed in r²SCAN with the channel's inner planes held. The barriers use this stack's line-up, HSE06 edges for the channel, and dielectric-dependent PBE0 edges for the vibrating glass. The channel is two mirrored halves, whose backs are capped with hydrogen and face each other across a gap.", "check_against_measurements": {"summary": "Barriers for holes were compared with 18 photoemission values from three groups, mostly of simple oxides on GaN. A change of insulator within one group's values was 0.63 eV off, against 1.03 eV for predicting no change, but among the metal oxides alone it was hardly better than predicting no change. Barriers for electrons failed the same check (1.6 eV off, no better than no change), and oxynitrides, the interface's own dipole and the other properties are unchecked.", "properties": {"barrier for holes": {"bar": "missed, with an error in a change of 0.63 eV, where 0.5 was allowed and predicting no change gives 1.03", "least_change_taken_as_resolved": "0.65 eV"}}, "failed": {"barrier for electrons": "an error in a change of 1.63 eV, against a bar of 0.50 and 1.60 for predicting no change"}}, "known_limit": "Against 12 measured cases on GaN and SiC, ten of this method's conduction edges were within about 0.8 eV, as often high as low. MgO's was about 3 eV too low, and that of an oxide of Al and Ti 1.5 eV too high. So a change in the barrier for electrons between insulators was no better than predicting none.", "caveats": ["By our own rule, a cell is partly crystallised if its cations' strongest Bragg peak is over half a perfect crystal's. Glassy ones have 0.15 to 0.4 of it, and some lie between.", "The hybrid's gaps of these glasses can miss those of real films by about 2 eV either way. Silica's is 9.9 eV against a measured 8.9 (Afanas'ev and Stesmans, 2000), and MgO's barriers on GaN are 2.3 eV for holes and 0.1 for electrons, against a measured 1.2 and 2.8 (Supardan and colleagues, 2019)."], "quench_ps": 13.8, "partly_crystallised": false, "strongest_bragg_peak_of_the_cations": 0.181, "barriers_ev": {"electrons": 1.398, "holes": 0.312}, "r2scan_gap_at_one_k_point_ev": 1.831, "largest_force_left_ev_angstrom": 0.118, "structure_from_learned_potential": {"lattice_angstrom": [[9.567, 5.524, 0.0], [-9.567, 5.524, 0.0], [0.0, 0.0, 46.661]], "sites_fractional": [["Ga", 0.002, 0.4987, 0.601], ["Ga", 0.1703, 0.8329, 0.5997], ["Ga", 0.0069, 0.0008, 0.5986], ["Ga", 0.1668, 0.3309, 0.5993], ["Ga", 0.3379, 0.6714, 0.6004], ["Ga", 0.3349, 0.1658, 0.6022], ["Ga", 0.4965, 0.5031, 0.6012], ["Ga", 0.6807, 0.8414, 0.6027], ["Ga", 0.5123, 0.0085, 0.6002], ["Ga", 0.6668, 0.3302, 0.6028], ["Ga", 0.8344, 0.666, 0.6004], ["Ga", 0.8361, 0.1788, 0.6016], ["N", 0.1675, 0.6668, 0.5875], ["N", 0.3393, 0.0012, 0.5877], ["N", 0.1718, 0.1663, 0.5863], ["N", 0.3314, 0.5016, 0.5867], ["N", 0.5107, 0.8378, 0.5887], ["N", 0.5007, 0.3349, 0.5892], ["N", 0.6684, 0.6696, 0.588], ["N", 0.8411, 0.0101, 0.588], ["N", 0.6716, 0.1725, 0.5857], ["N", 0.8331, 0.4993, 0.5888], ["N", 0.0019, 0.8305, 0.5862], ["N", 0.0035, 0.3357, 0.5862], ["Ga", 0.1664, 0.6662, 0.5454], ["Ga", 0.3345, 0.0007, 0.5456], ["Ga", 0.1678, 0.1668, 0.5449], ["Ga", 0.333, 0.5002, 0.5452], ["Ga", 0.502, 0.8341, 0.546], ["Ga", 0.5003, 0.3333, 0.5464], ["Ga", 0.6666, 0.6673, 0.5458], ["Ga", 0.8339, 0.0018, 0.5458], ["Ga", 0.6677, 0.1678, 0.5449], ["Ga", 0.8329, 0.4993, 0.5461], ["Ga", 0.0001, 0.8324, 0.5447], ["Ga", 0.9999, 0.3332, 0.5451], ["N", 0.0, 0.5, 0.5319], ["N", 0.1667, 0.8333, 0.5319], ["N", 0.0, 0.0, 0.5319], ["N", 0.1667, 0.3333, 0.5319], ["N", 0.3333, 0.6667, 0.5319], ["N", 0.3333, 0.1667, 0.5319], ["N", 0.5, 0.5, 0.5319], ["N", 0.6667, 0.8333, 0.5319], ["N", 0.5, 0.0, 0.5319], ["N", 0.6667, 0.3333, 0.5319], ["N", 0.8333, 0.6667, 0.5319], ["N", 0.8333, 0.1667, 0.5319], ["Ga", 0.0, 0.5, 0.49], ["Ga", 0.1667, 0.8333, 0.49], ["Ga", 0.0, 0.0, 0.49], ["Ga", 0.1667, 0.3333, 0.49], ["Ga", 0.3333, 0.6667, 0.49], ["Ga", 0.3333, 0.1667, 0.49], ["Ga", 0.5, 0.5, 0.49], ["Ga", 0.6667, 0.8333, 0.49], ["Ga", 0.5, 0.0, 0.49], ["Ga", 0.6667, 0.3333, 0.49], ["Ga", 0.8333, 0.6667, 0.49], ["Ga", 0.8333, 0.1667, 0.49], ["N", 0.1667, 0.6667, 0.4763], ["N", 0.3333, 1.0, 0.4763], ["N", 0.1667, 0.1667, 0.4763], ["N", 0.3333, 0.5, 0.4763], ["N", 0.5, 0.8333, 0.4763], ["N", 0.5, 0.3333, 0.4763], ["N", 0.6667, 0.6667, 0.4763], ["N", 0.8333, 1.0, 0.4763], ["N", 0.6667, 0.1667, 0.4763], ["N", 0.8333, 0.5, 0.4763], ["N", 0.0, 0.8333, 0.4763], ["N", 1.0, 0.3333, 0.4763], ["Ga", 0.1667, 0.6667, 0.4343], ["Ga", 0.3333, 1.0, 0.4343], ["Ga", 0.1667, 0.1667, 0.4343], ["Ga", 0.3333, 0.5, 0.4343], ["Ga", 0.5, 0.8333, 0.4343], ["Ga", 0.5, 0.3333, 0.4343], ["Ga", 0.6667, 0.6667, 0.4343], ["Ga", 0.8333, 1.0, 0.4343], ["Ga", 0.6667, 0.1667, 0.4343], ["Ga", 0.8333, 0.5, 0.4343], ["Ga", 0.0, 0.8333, 0.4343], ["Ga", 1.0, 0.3333, 0.4343], ["N", 0.0, 0.5, 0.4206], ["N", 0.1667, 0.8333, 0.4206], ["N", 0.0, 0.0, 0.4206], ["N", 0.1667, 0.3333, 0.4206], ["N", 0.3333, 0.6667, 0.4206], ["N", 0.3333, 0.1667, 0.4206], ["N", 0.5, 0.5, 0.4206], ["N", 0.6667, 0.8333, 0.4206], ["N", 0.5, 0.0, 0.4206], ["N", 0.6667, 0.3333, 0.4206], ["N", 0.8333, 0.6667, 0.4206], ["N", 0.8333, 0.1667, 0.4206], ["Ga", 0.0, 0.5, 0.3787], ["Ga", 0.1667, 0.8333, 0.3787], ["Ga", 0.0, 0.0, 0.3787], ["Ga", 0.1667, 0.3333, 0.3787], ["Ga", 0.3333, 0.6667, 0.3787], ["Ga", 0.3333, 0.1667, 0.3787], ["Ga", 0.5, 0.5, 0.3787], ["Ga", 0.6667, 0.8333, 0.3787], ["Ga", 0.5, 0.0, 0.3787], ["Ga", 0.6667, 0.3333, 0.3787], ["Ga", 0.8333, 0.6667, 0.3787], ["Ga", 0.8333, 0.1667, 0.3787], ["N", 0.1667, 0.6667, 0.3649], ["N", 0.3333, 1.0, 0.3649], ["N", 0.1667, 0.1667, 0.3649], ["N", 0.3333, 0.5, 0.3649], ["N", 0.5, 0.8333, 0.3649], ["N", 0.5, 0.3333, 0.3649], ["N", 0.6667, 0.6667, 0.3649], ["N", 0.8333, 1.0, 0.3649], ["N", 0.6667, 0.1667, 0.3649], ["N", 0.8333, 0.5, 0.3649], ["N", 0.0, 0.8333, 0.3649], ["N", 1.0, 0.3333, 0.3649], ["H", 0.3333, 1.0, 0.3431], ["H", 0.1667, 0.1667, 0.3431], ["H", 0.3333, 0.5, 0.3431], ["H", 0.5, 0.8333, 0.3431], ["H", 0.6667, 0.6667, 0.3431], ["H", 0.6667, 0.1667, 0.3431], ["H", 0.8333, 0.5, 0.3431], ["H", 0.0, 0.8333, 0.3431], ["H", 1.0, 0.3333, 0.3431], ["Ga", 0.9987, 0.4951, 0.9956], ["Ga", 0.1642, 0.8314, 0.9986], ["Ga", 0.002, 0.0049, 0.0003], ["Ga", 0.1674, 0.327, 0.0024], ["Ga", 0.3298, 0.6629, 0.9959], ["Ga", 0.3449, 0.1614, 0.9986], ["Ga", 0.496, 0.497, 0.0003], ["Ga", 0.6754, 0.8299, 0.9969], ["Ga", 0.5252, 0.0046, 0.9979], ["Ga", 0.6661, 0.3324, 0.0048], ["Ga", 0.8289, 0.6575, 0.0044], ["Ga", 0.8149, 0.1575, 0.9994], ["N", 0.1632, 0.6625, 0.0117], ["N", 0.3415, 0.9918, 0.0115], ["N", 0.1741, 0.1608, 0.0141], ["N", 0.3327, 0.5012, 0.0134], ["N", 0.5036, 0.8268, 0.0105], ["N", 0.4977, 0.3325, 0.0149], ["N", 0.6636, 0.6619, 0.0144], ["N", 0.834, 0.0002, 0.0136], ["N", 0.6646, 0.1704, 0.0177], ["N", 0.8389, 0.4964, 0.0149], ["N", 0.9964, 0.8321, 0.013], ["N", 0.9938, 0.3259, 0.0114], ["Ga", 0.1662, 0.6656, 0.0542], ["Ga", 0.3352, 0.9989, 0.0544], ["Ga", 0.1681, 0.1654, 0.0557], ["Ga", 0.334, 0.5015, 0.0554], ["Ga", 0.5002, 0.832, 0.0539], ["Ga", 0.4985, 0.333, 0.0562], ["Ga", 0.6654, 0.6668, 0.056], ["Ga", 0.8331, 0.9999, 0.0553], ["Ga", 0.6662, 0.1662, 0.0577], ["Ga", 0.8354, 0.4992, 0.0565], ["Ga", 0.0005, 0.8342, 0.0556], ["Ga", 0.998, 0.3325, 0.0545], ["N", 0.0, 0.5, 0.0694], ["N", 0.1667, 0.8333, 0.0694], ["N", 0.0, 0.0, 0.0694], ["N", 0.1667, 0.3333, 0.0694], ["N", 0.3333, 0.6667, 0.0694], ["N", 0.3333, 0.1667, 0.0694], ["N", 0.5, 0.5, 0.0694], ["N", 0.6667, 0.8333, 0.0694], ["N", 0.5, 0.0, 0.0694], ["N", 0.6667, 0.3333, 0.0694], ["N", 0.8333, 0.6667, 0.0694], ["N", 0.8333, 0.1667, 0.0694], ["Ga", 0.0, 0.5, 0.1113], ["Ga", 0.1667, 0.8333, 0.1113], ["Ga", 0.0, 0.0, 0.1113], ["Ga", 0.1667, 0.3333, 0.1113], ["Ga", 0.3333, 0.6667, 0.1113], ["Ga", 0.3333, 0.1667, 0.1113], ["Ga", 0.5, 0.5, 0.1113], ["Ga", 0.6667, 0.8333, 0.1113], ["Ga", 0.5, 0.0, 0.1113], ["Ga", 0.6667, 0.3333, 0.1113], ["Ga", 0.8333, 0.6667, 0.1113], ["Ga", 0.8333, 0.1667, 0.1113], ["N", 0.1667, 0.6667, 0.125], ["N", 0.3333, 1.0, 0.125], ["N", 0.1667, 0.1667, 0.125], ["N", 0.3333, 0.5, 0.125], ["N", 0.5, 0.8333, 0.125], ["N", 0.5, 0.3333, 0.125], ["N", 0.6667, 0.6667, 0.125], ["N", 0.8333, 1.0, 0.125], ["N", 0.6667, 0.1667, 0.125], ["N", 0.8333, 0.5, 0.125], ["N", 0.0, 0.8333, 0.125], ["N", 1.0, 0.3333, 0.125], ["Ga", 0.1667, 0.6667, 0.167], ["Ga", 0.3333, 1.0, 0.167], ["Ga", 0.1667, 0.1667, 0.167], ["Ga", 0.3333, 0.5, 0.167], ["Ga", 0.5, 0.8333, 0.167], ["Ga", 0.5, 0.3333, 0.167], ["Ga", 0.6667, 0.6667, 0.167], ["Ga", 0.8333, 1.0, 0.167], ["Ga", 0.6667, 0.1667, 0.167], ["Ga", 0.8333, 0.5, 0.167], ["Ga", 0.0, 0.8333, 0.167], ["Ga", 1.0, 0.3333, 0.167], ["N", 0.0, 0.5, 0.1807], ["N", 0.1667, 0.8333, 0.1807], ["N", 0.0, 0.0, 0.1807], ["N", 0.1667, 0.3333, 0.1807], ["N", 0.3333, 0.6667, 0.1807], ["N", 0.3333, 0.1667, 0.1807], ["N", 0.5, 0.5, 0.1807], ["N", 0.6667, 0.8333, 0.1807], ["N", 0.5, 0.0, 0.1807], ["N", 0.6667, 0.3333, 0.1807], ["N", 0.8333, 0.6667, 0.1807], ["N", 0.8333, 0.1667, 0.1807], ["Ga", 0.0, 0.5, 0.2226], ["Ga", 0.1667, 0.8333, 0.2226], ["Ga", 0.0, 0.0, 0.2226], ["Ga", 0.1667, 0.3333, 0.2226], ["Ga", 0.3333, 0.6667, 0.2226], ["Ga", 0.3333, 0.1667, 0.2226], ["Ga", 0.5, 0.5, 0.2226], ["Ga", 0.6667, 0.8333, 0.2226], ["Ga", 0.5, 0.0, 0.2226], ["Ga", 0.6667, 0.3333, 0.2226], ["Ga", 0.8333, 0.6667, 0.2226], ["Ga", 0.8333, 0.1667, 0.2226], ["N", 0.1667, 0.6667, 0.2364], ["N", 0.3333, 1.0, 0.2364], ["N", 0.1667, 0.1667, 0.2364], ["N", 0.3333, 0.5, 0.2364], ["N", 0.5, 0.8333, 0.2364], ["N", 0.5, 0.3333, 0.2364], ["N", 0.6667, 0.6667, 0.2364], ["N", 0.8333, 1.0, 0.2364], ["N", 0.6667, 0.1667, 0.2364], ["N", 0.8333, 0.5, 0.2364], ["N", 0.0, 0.8333, 0.2364], ["N", 1.0, 0.3333, 0.2364], ["H", 0.3333, 1.0, 0.2582], ["H", 0.1667, 0.1667, 0.2582], ["H", 0.3333, 0.5, 0.2582], ["H", 0.5, 0.8333, 0.2582], ["H", 0.6667, 0.6667, 0.2582], ["H", 0.6667, 0.1667, 0.2582], ["H", 0.8333, 0.5, 0.2582], ["H", 0.0, 0.8333, 0.2582], ["H", 1.0, 0.3333, 0.2582], ["Y", 0.381, 0.8692, 0.6666], ["N", 0.8777, 0.7502, 0.7731], ["O", 0.0018, 0.2175, 0.9128], ["O", 0.5341, 0.8346, 0.6935], ["Y", 0.279, 0.498, 0.6631], ["O", 0.0031, 0.6191, 0.7105], ["O", 0.7651, 0.9335, 0.8183], ["O", 0.7368, 0.8289, 0.9599], ["O", 0.1147, 0.8203, 0.9598], ["O", 0.3649, 0.9285, 0.913], ["Y", 0.8166, 0.5131, 0.8763], ["B", 0.6732, 0.1797, 0.6516], ["N", 0.6809, 0.0772, 0.9663], ["N", 0.0179, 0.9331, 0.8294], ["Y", 0.5009, 0.9522, 0.8742], ["N", 0.1422, 0.5575, 0.8107], ["B", 0.3499, 0.0398, 0.9032], ["O", 0.3323, 0.6867, 0.6393], ["B", 0.8711, 0.8378, 0.6427], ["N", 0.5377, 0.4927, 0.9588], ["O", 0.657, 0.1546, 0.6826], ["O", 0.002, 0.3512, 0.6808], ["O", 0.2243, 0.0356, 0.9044], ["B", 0.3454, 0.0838, 0.8359], ["O", 0.8291, 0.6969, 0.6411], ["B", 0.8932, 0.4226, 0.9345], ["O", 0.4058, 0.7424, 0.8523], ["O", 0.4465, 0.4516, 0.7416], ["N", 0.3837, 0.1144, 0.8068], ["O", 0.3489, 0.9729, 0.7041], ["Y", 0.2086, 0.7934, 0.7317], ["O", 0.3103, 0.3135, 0.7803], ["B", 0.4785, 0.2487, 0.8709], ["O", 0.6767, 0.0602, 0.8446], ["Y", 0.4857, 0.3702, 0.8146], ["Y", 0.401, 0.6917, 0.8051], ["O", 0.6291, 0.1116, 0.7433], ["O", 0.2984, 0.5151, 0.7681], ["N", 0.2554, 0.7757, 0.7791], ["B", 0.1503, 0.6316, 0.7844], ["N", 0.8722, 0.8802, 0.9012], ["N", 0.2826, 0.1184, 0.6431], ["N", 0.1113, 0.9364, 0.7475], ["B", 0.765, 0.7809, 0.8859], ["O", 0.0485, 0.5551, 0.7631], ["O", 0.9455, 0.0696, 0.7035], ["Y", 0.8777, 0.2068, 0.8747], ["O", 0.233, 0.57, 0.8944], ["O", 0.0017, 0.4778, 0.6402], ["N", 0.4776, 0.1526, 0.8914], ["B", 0.6673, 0.9715, 0.8231], ["O", 0.4719, 0.5124, 0.6396], ["B", 0.3641, 0.2092, 0.6638], ["O", 0.8183, 0.2301, 0.7968], ["N", 0.9985, 0.4876, 0.9534], ["Y", 0.1421, 0.6176, 0.859], ["O", 0.1838, 0.8661, 0.6407], ["Y", 0.671, 0.6698, 0.7498], ["Y", 0.7886, 0.7413, 0.8203], ["B", 0.9851, 0.8421, 0.758], ["O", 0.7249, 0.8904, 0.7464], ["O", 0.1981, 0.321, 0.9645], ["Y", 0.5907, 0.1437, 0.7886], ["O", 0.5807, 0.6171, 0.7942], ["Y", 0.8375, 0.0651, 0.7778], ["Y", 0.1768, 0.9197, 0.798], ["Y", 0.1594, 0.4282, 0.9318], ["O", 0.792, 0.6012, 0.9635], ["O", 0.0235, 0.1661, 0.8409], ["N", 0.4435, 0.2957, 0.6839], ["N", 0.8061, 0.3585, 0.9127], ["B", 0.9426, 0.3547, 0.6546], ["O", 0.6578, 0.3655, 0.7929], ["B", 0.4319, 0.6973, 0.701], ["Y", 0.0652, 0.8988, 0.8741], ["Y", 0.7148, 0.0143, 0.7122], ["O", 0.373, 0.1533, 0.9593], ["O", 0.6604, 0.3579, 0.964], ["O", 0.2464, 0.3732, 0.7111], ["Y", 0.6167, 0.5194, 0.6715], ["Y", 0.1484, 0.3452, 0.8074], ["B", 0.4481, 0.4512, 0.9366], ["O", 0.0112, 0.0212, 0.9594], ["B", 0.0236, 0.0622, 0.8233], ["O", 0.7724, 0.8801, 0.6409], ["O", 0.8676, 0.6031, 0.8326], ["B", 0.3869, 0.4678, 0.716], ["N", 0.2872, 0.6615, 0.7031], ["O", 0.3584, 0.1985, 0.8526], ["O", 0.0436, 0.1068, 0.7935], ["B", 0.3537, 0.4313, 0.7647], ["N", 0.4735, 0.5884, 0.6989], ["Y", 0.1147, 0.1486, 0.7351], ["O", 0.6858, 0.0515, 0.9023], ["O", 0.5562, 0.0383, 0.6391], ["B", 0.1581, 0.9756, 0.6437], ["B", 0.8774, 0.597, 0.7123], ["O", 0.5649, 0.9315, 0.8023], ["O", 0.151, 0.3058, 0.6384], ["Y", 0.1871, 0.7254, 0.9302], ["Y", 0.6054, 0.1781, 0.9341], ["O", 0.6548, 0.2975, 0.6419], ["Y", 0.9155, 0.804, 0.9438], ["N", 0.6705, 0.681, 0.8689], ["N", 0.8303, 0.2138, 0.6426], ["N", 0.3645, 0.4097, 0.9142], ["Y", 0.2124, 0.1694, 0.9381], ["N", 0.0362, 0.6959, 0.8904], ["O", 0.5839, 0.3747, 0.862], ["N", 0.0178, 0.9581, 0.6408], ["O", 0.9302, 0.4105, 0.8546], ["N", 0.7484, 0.5726, 0.7125], ["Y", 0.4216, 0.5618, 0.8744], ["Y", 0.8137, 0.0269, 0.9362], ["Y", 0.5233, 0.176, 0.7117], ["Y", 0.9733, 0.1312, 0.6601], ["O", 0.3438, 0.4645, 0.8327], ["O", 0.2839, 0.9496, 0.8477], ["Y", 0.8843, 0.4506, 0.8052], ["B", 0.6639, 0.4829, 0.9607], ["O", 0.011, 0.2513, 0.7507], ["Y", 0.0889, 0.451, 0.7257], ["O", 0.2972, 0.6436, 0.9567]]}, "structure_after_r2scan": {"lattice_angstrom": [[9.567, 5.524, 0.0], [-9.567, 5.524, 0.0], [0.0, 0.0, 46.661]], "sites_fractional": [["Ga", 0.0003, 0.497, 0.6015], ["Ga", 0.168, 0.8308, 0.6002], ["Ga", 0.005, 0.9989, 0.5989], ["Ga", 0.1647, 0.3291, 0.5998], ["Ga", 0.336, 0.6698, 0.6012], ["Ga", 0.3328, 0.1642, 0.6028], ["Ga", 0.4935, 0.5016, 0.6022], ["Ga", 0.6779, 0.8395, 0.603], ["Ga", 0.5096, 0.0059, 0.6008], ["Ga", 0.6638, 0.3275, 0.6036], ["Ga", 0.8319, 0.6635, 0.601], ["Ga", 0.8332, 0.1775, 0.602], ["N", 0.1659, 0.6656, 0.5877], ["N", 0.3371, 0.9996, 0.588], ["N", 0.1701, 0.1646, 0.5866], ["N", 0.3292, 0.5004, 0.587], ["N", 0.5084, 0.836, 0.5888], ["N", 0.4985, 0.3336, 0.5897], ["N", 0.6661, 0.6677, 0.5884], ["N", 0.8396, 0.0086, 0.5883], ["N", 0.6686, 0.1703, 0.5859], ["N", 0.8309, 0.4971, 0.5892], ["N", 0.9998, 0.8284, 0.5865], ["N", 0.0012, 0.3341, 0.5863], ["Ga", 0.1663, 0.6661, 0.5457], ["Ga", 0.3343, 0.0006, 0.5459], ["Ga", 0.1677, 0.1668, 0.5451], ["Ga", 0.3327, 0.5001, 0.5456], ["Ga", 0.5017, 0.8339, 0.5463], ["Ga", 0.4999, 0.3332, 0.5468], ["Ga", 0.6662, 0.667, 0.5462], ["Ga", 0.8338, 0.0018, 0.546], ["Ga", 0.6673, 0.1676, 0.5451], ["Ga", 0.8326, 0.499, 0.5464], ["Ga", 0.9998, 0.8321, 0.545], ["Ga", 0.9998, 0.3331, 0.5453], ["N", 0.0, 0.5, 0.5319], ["N", 0.1667, 0.8333, 0.5319], ["N", 0.0, 0.0, 0.5319], ["N", 0.1667, 0.3333, 0.5319], ["N", 0.3333, 0.6667, 0.5319], ["N", 0.3333, 0.1667, 0.5319], ["N", 0.5, 0.5, 0.5319], ["N", 0.6667, 0.8333, 0.5319], ["N", 0.5, 0.0, 0.5319], ["N", 0.6667, 0.3333, 0.5319], ["N", 0.8333, 0.6667, 0.5319], ["N", 0.8333, 0.1667, 0.5319], ["Ga", 0.0, 0.5, 0.49], ["Ga", 0.1667, 0.8333, 0.49], ["Ga", 0.0, 0.0, 0.49], ["Ga", 0.1667, 0.3333, 0.49], ["Ga", 0.3333, 0.6667, 0.49], ["Ga", 0.3333, 0.1667, 0.49], ["Ga", 0.5, 0.5, 0.49], ["Ga", 0.6667, 0.8333, 0.49], ["Ga", 0.5, 0.0, 0.49], ["Ga", 0.6667, 0.3333, 0.49], ["Ga", 0.8333, 0.6667, 0.49], ["Ga", 0.8333, 0.1667, 0.49], ["N", 0.1667, 0.6667, 0.4763], ["N", 0.3333, 1.0, 0.4763], ["N", 0.1667, 0.1667, 0.4763], ["N", 0.3333, 0.5, 0.4763], ["N", 0.5, 0.8333, 0.4763], ["N", 0.5, 0.3333, 0.4763], ["N", 0.6667, 0.6667, 0.4763], ["N", 0.8333, 1.0, 0.4763], ["N", 0.6667, 0.1667, 0.4763], ["N", 0.8333, 0.5, 0.4763], ["N", 0.0, 0.8333, 0.4763], ["N", 1.0, 0.3333, 0.4763], ["Ga", 0.1667, 0.6667, 0.4343], ["Ga", 0.3333, 1.0, 0.4343], ["Ga", 0.1667, 0.1667, 0.4343], ["Ga", 0.3333, 0.5, 0.4343], ["Ga", 0.5, 0.8333, 0.4343], ["Ga", 0.5, 0.3333, 0.4343], ["Ga", 0.6667, 0.6667, 0.4343], ["Ga", 0.8333, 1.0, 0.4343], ["Ga", 0.6667, 0.1667, 0.4343], ["Ga", 0.8333, 0.5, 0.4343], ["Ga", 0.0, 0.8333, 0.4343], ["Ga", 1.0, 0.3333, 0.4343], ["N", 0.0, 0.5, 0.4206], ["N", 0.1667, 0.8333, 0.4206], ["N", 0.0, 0.0, 0.4206], ["N", 0.1667, 0.3333, 0.4206], ["N", 0.3333, 0.6667, 0.4206], ["N", 0.3333, 0.1667, 0.4206], ["N", 0.5, 0.5, 0.4206], ["N", 0.6667, 0.8333, 0.4206], ["N", 0.5, 0.0, 0.4206], ["N", 0.6667, 0.3333, 0.4206], ["N", 0.8333, 0.6667, 0.4206], ["N", 0.8333, 0.1667, 0.4206], ["Ga", 0.0, 0.5, 0.3787], ["Ga", 0.1667, 0.8333, 0.3787], ["Ga", 0.0, 0.0, 0.3787], ["Ga", 0.1667, 0.3333, 0.3787], ["Ga", 0.3333, 0.6667, 0.3787], ["Ga", 0.3333, 0.1667, 0.3787], ["Ga", 0.5, 0.5, 0.3787], ["Ga", 0.6667, 0.8333, 0.3787], ["Ga", 0.5, 0.0, 0.3787], ["Ga", 0.6667, 0.3333, 0.3787], ["Ga", 0.8333, 0.6667, 0.3787], ["Ga", 0.8333, 0.1667, 0.3787], ["N", 0.1667, 0.6667, 0.3649], ["N", 0.3333, 1.0, 0.3649], ["N", 0.1667, 0.1667, 0.3649], ["N", 0.3333, 0.5, 0.3649], ["N", 0.5, 0.8333, 0.3649], ["N", 0.5, 0.3333, 0.3649], ["N", 0.6667, 0.6667, 0.3649], ["N", 0.8333, 1.0, 0.3649], ["N", 0.6667, 0.1667, 0.3649], ["N", 0.8333, 0.5, 0.3649], ["N", 0.0, 0.8333, 0.3649], ["N", 1.0, 0.3333, 0.3649], ["H", 0.3333, 1.0, 0.3431], ["H", 0.1667, 0.1667, 0.3431], ["H", 0.3333, 0.5, 0.3431], ["H", 0.5, 0.8333, 0.3431], ["H", 0.6667, 0.6667, 0.3431], ["H", 0.6667, 0.1667, 0.3431], ["H", 0.8333, 0.5, 0.3431], ["H", 0.0, 0.8333, 0.3431], ["H", 1.0, 0.3333, 0.3431], ["Ga", 0.9975, 0.4978, 0.996], ["Ga", 0.1625, 0.8333, 0.9991], ["Ga", 0.0011, 0.0071, 0.9997], ["Ga", 0.1657, 0.3298, 0.0024], ["Ga", 0.3286, 0.666, 0.9964], ["Ga", 0.3429, 0.164, 0.9988], ["Ga", 0.4949, 0.4995, 0.0004], ["Ga", 0.6755, 0.8323, 0.9967], ["Ga", 0.5242, 0.0071, 0.998], ["Ga", 0.6654, 0.3358, 0.005], ["Ga", 0.8295, 0.6614, 0.0038], ["Ga", 0.8134, 0.16, 0.9995], ["N", 0.162, 0.6645, 0.0122], ["N", 0.3407, 0.9945, 0.0116], ["N", 0.1729, 0.1636, 0.0139], ["N", 0.332, 0.5034, 0.0134], ["N", 0.5038, 0.8295, 0.0107], ["N", 0.4966, 0.3351, 0.015], ["N", 0.6634, 0.6638, 0.0143], ["N", 0.8337, 0.0029, 0.0136], ["N", 0.6636, 0.1733, 0.0178], ["N", 0.8382, 0.5, 0.0149], ["N", 0.9954, 0.8352, 0.0134], ["N", 0.9928, 0.3285, 0.0118], ["Ga", 0.166, 0.6658, 0.0543], ["Ga", 0.3353, 0.9993, 0.0543], ["Ga", 0.1678, 0.1657, 0.0555], ["Ga", 0.3339, 0.5017, 0.0553], ["Ga", 0.5004, 0.8324, 0.0538], ["Ga", 0.4982, 0.3333, 0.0562], ["Ga", 0.6654, 0.667, 0.0558], ["Ga", 0.8332, 0.0002, 0.0551], ["Ga", 0.6661, 0.1666, 0.0578], ["Ga", 0.8355, 0.5, 0.0564], ["Ga", 0.0, 0.8345, 0.0556], ["Ga", 0.9976, 0.3327, 0.0545], ["N", 0.0, 0.5, 0.0694], ["N", 0.1667, 0.8333, 0.0694], ["N", 0.0, 0.0, 0.0694], ["N", 0.1667, 0.3333, 0.0694], ["N", 0.3333, 0.6667, 0.0694], ["N", 0.3333, 0.1667, 0.0694], ["N", 0.5, 0.5, 0.0694], ["N", 0.6667, 0.8333, 0.0694], ["N", 0.5, 0.0, 0.0694], ["N", 0.6667, 0.3333, 0.0694], ["N", 0.8333, 0.6667, 0.0694], ["N", 0.8333, 0.1667, 0.0694], ["Ga", 0.0, 0.5, 0.1113], ["Ga", 0.1667, 0.8333, 0.1113], ["Ga", 0.0, 0.0, 0.1113], ["Ga", 0.1667, 0.3333, 0.1113], ["Ga", 0.3333, 0.6667, 0.1113], ["Ga", 0.3333, 0.1667, 0.1113], ["Ga", 0.5, 0.5, 0.1113], ["Ga", 0.6667, 0.8333, 0.1113], ["Ga", 0.5, 0.0, 0.1113], ["Ga", 0.6667, 0.3333, 0.1113], ["Ga", 0.8333, 0.6667, 0.1113], ["Ga", 0.8333, 0.1667, 0.1113], ["N", 0.1667, 0.6667, 0.125], ["N", 0.3333, 1.0, 0.125], ["N", 0.1667, 0.1667, 0.125], ["N", 0.3333, 0.5, 0.125], ["N", 0.5, 0.8333, 0.125], ["N", 0.5, 0.3333, 0.125], ["N", 0.6667, 0.6667, 0.125], ["N", 0.8333, 1.0, 0.125], ["N", 0.6667, 0.1667, 0.125], ["N", 0.8333, 0.5, 0.125], ["N", 0.0, 0.8333, 0.125], ["N", 1.0, 0.3333, 0.125], ["Ga", 0.1667, 0.6667, 0.167], ["Ga", 0.3333, 1.0, 0.167], ["Ga", 0.1667, 0.1667, 0.167], ["Ga", 0.3333, 0.5, 0.167], ["Ga", 0.5, 0.8333, 0.167], ["Ga", 0.5, 0.3333, 0.167], ["Ga", 0.6667, 0.6667, 0.167], ["Ga", 0.8333, 1.0, 0.167], ["Ga", 0.6667, 0.1667, 0.167], ["Ga", 0.8333, 0.5, 0.167], ["Ga", 0.0, 0.8333, 0.167], ["Ga", 1.0, 0.3333, 0.167], ["N", 0.0, 0.5, 0.1807], ["N", 0.1667, 0.8333, 0.1807], ["N", 0.0, 0.0, 0.1807], ["N", 0.1667, 0.3333, 0.1807], ["N", 0.3333, 0.6667, 0.1807], ["N", 0.3333, 0.1667, 0.1807], ["N", 0.5, 0.5, 0.1807], ["N", 0.6667, 0.8333, 0.1807], ["N", 0.5, 0.0, 0.1807], ["N", 0.6667, 0.3333, 0.1807], ["N", 0.8333, 0.6667, 0.1807], ["N", 0.8333, 0.1667, 0.1807], ["Ga", 0.0, 0.5, 0.2226], ["Ga", 0.1667, 0.8333, 0.2226], ["Ga", 0.0, 0.0, 0.2226], ["Ga", 0.1667, 0.3333, 0.2226], ["Ga", 0.3333, 0.6667, 0.2226], ["Ga", 0.3333, 0.1667, 0.2226], ["Ga", 0.5, 0.5, 0.2226], ["Ga", 0.6667, 0.8333, 0.2226], ["Ga", 0.5, 0.0, 0.2226], ["Ga", 0.6667, 0.3333, 0.2226], ["Ga", 0.8333, 0.6667, 0.2226], ["Ga", 0.8333, 0.1667, 0.2226], ["N", 0.1667, 0.6667, 0.2364], ["N", 0.3333, 1.0, 0.2364], ["N", 0.1667, 0.1667, 0.2364], ["N", 0.3333, 0.5, 0.2364], ["N", 0.5, 0.8333, 0.2364], ["N", 0.5, 0.3333, 0.2364], ["N", 0.6667, 0.6667, 0.2364], ["N", 0.8333, 1.0, 0.2364], ["N", 0.6667, 0.1667, 0.2364], ["N", 0.8333, 0.5, 0.2364], ["N", 0.0, 0.8333, 0.2364], ["N", 1.0, 0.3333, 0.2364], ["H", 0.3333, 1.0, 0.2582], ["H", 0.1667, 0.1667, 0.2582], ["H", 0.3333, 0.5, 0.2582], ["H", 0.5, 0.8333, 0.2582], ["H", 0.6667, 0.6667, 0.2582], ["H", 0.6667, 0.1667, 0.2582], ["H", 0.8333, 0.5, 0.2582], ["H", 0.0, 0.8333, 0.2582], ["H", 1.0, 0.3333, 0.2582], ["Y", 0.3773, 0.8653, 0.6683], ["N", 0.8551, 0.7129, 0.7756], ["O", 0.9959, 0.2278, 0.9129], ["O", 0.5247, 0.8293, 0.6974], ["Y", 0.2623, 0.4946, 0.6643], ["O", 0.9814, 0.6035, 0.7105], ["O", 0.7522, 0.9487, 0.8219], ["O", 0.7394, 0.8356, 0.9599], ["O", 0.1108, 0.8216, 0.961], ["O", 0.3615, 0.9384, 0.9141], ["Y", 0.8064, 0.5209, 0.8775], ["B", 0.6669, 0.1728, 0.6521], ["N", 0.6779, 0.0814, 0.9666], ["N", 0.0105, 0.9521, 0.8269], ["Y", 0.4957, 0.9673, 0.875], ["N", 0.1355, 0.5843, 0.8117], ["B", 0.3379, 0.0446, 0.9045], ["O", 0.3292, 0.6856, 0.6401], ["B", 0.8663, 0.8337, 0.6429], ["N", 0.5363, 0.4984, 0.9587], ["O", 0.65, 0.1475, 0.6834], ["O", 0.9956, 0.3453, 0.6809], ["O", 0.2075, 0.0308, 0.9055], ["B", 0.3326, 0.0958, 0.8376], ["O", 0.8239, 0.6931, 0.6416], ["B", 0.8875, 0.4297, 0.9352], ["O", 0.4103, 0.7655, 0.8523], ["O", 0.4243, 0.4521, 0.7452], ["N", 0.3792, 0.13, 0.809], ["O", 0.34, 0.9686, 0.7055], ["Y", 0.1902, 0.7876, 0.7319], ["O", 0.2892, 0.3187, 0.7849], ["B", 0.4644, 0.2587, 0.8729], ["O", 0.6646, 0.0868, 0.8444], ["Y", 0.4627, 0.3811, 0.8177], ["Y", 0.3981, 0.7108, 0.8059], ["O", 0.6294, 0.1229, 0.7463], ["O", 0.2587, 0.5022, 0.7684], ["N", 0.2592, 0.7914, 0.7781], ["B", 0.1509, 0.65, 0.7842], ["N", 0.8648, 0.894, 0.9005], ["N", 0.277, 0.1152, 0.6438], ["N", 0.0834, 0.9227, 0.7516], ["B", 0.7577, 0.7929, 0.8854], ["O", 0.0494, 0.5723, 0.7625], ["O", 0.9309, 0.0479, 0.702], ["Y", 0.8714, 0.2185, 0.8751], ["O", 0.2294, 0.5929, 0.8952], ["O", 0.002, 0.4744, 0.6405], ["N", 0.4634, 0.1628, 0.8934], ["B", 0.6571, 0.9911, 0.8245], ["O", 0.4627, 0.5079, 0.6404], ["B", 0.3559, 0.2049, 0.6649], ["O", 0.8242, 0.2748, 0.7972], ["N", 0.9935, 0.4894, 0.9542], ["Y", 0.1257, 0.6322, 0.8599], ["O", 0.1806, 0.8631, 0.6411], ["Y", 0.6555, 0.6671, 0.7517], ["Y", 0.783, 0.7594, 0.8212], ["B", 0.9619, 0.818, 0.7621], ["O", 0.7269, 0.8952, 0.7489], ["O", 0.1897, 0.3265, 0.9643], ["Y", 0.5906, 0.1767, 0.7916], ["O", 0.5646, 0.6392, 0.7956], ["Y", 0.8065, 0.0835, 0.7785], ["Y", 0.1797, 0.9295, 0.7989], ["Y", 0.1562, 0.4375, 0.9315], ["O", 0.7913, 0.6088, 0.9632], ["O", 0.0131, 0.1793, 0.8407], ["N", 0.4334, 0.2886, 0.6856], ["N", 0.795, 0.3687, 0.914], ["B", 0.9375, 0.3499, 0.6547], ["O", 0.6458, 0.3946, 0.797], ["B", 0.4181, 0.6905, 0.7029], ["Y", 0.0527, 0.9069, 0.8727], ["Y", 0.7149, 0.0151, 0.7137], ["O", 0.3689, 0.1592, 0.9595], ["O", 0.6577, 0.3641, 0.965], ["O", 0.226, 0.3608, 0.7142], ["Y", 0.5992, 0.513, 0.6736], ["Y", 0.1255, 0.3649, 0.8102], ["B", 0.4486, 0.465, 0.9362], ["O", 0.0123, 0.0259, 0.9591], ["B", 0.009, 0.0782, 0.8213], ["O", 0.768, 0.877, 0.6412], ["O", 0.8857, 0.6387, 0.8361], ["B", 0.3658, 0.4585, 0.7186], ["N", 0.2734, 0.6567, 0.7037], ["O", 0.343, 0.2077, 0.8549], ["O", 0.0149, 0.1258, 0.7919], ["B", 0.3241, 0.4264, 0.7669], ["N", 0.4537, 0.5771, 0.7008], ["Y", 0.0742, 0.1289, 0.7379], ["O", 0.68, 0.0616, 0.9026], ["O", 0.5523, 0.0316, 0.6398], ["B", 0.1535, 0.9716, 0.6441], ["B", 0.8562, 0.5822, 0.713], ["O", 0.5661, 0.9596, 0.8016], ["O", 0.1446, 0.3022, 0.6387], ["Y", 0.1848, 0.7331, 0.9303], ["Y", 0.5989, 0.1837, 0.9348], ["O", 0.6467, 0.2897, 0.6424], ["Y", 0.9187, 0.8096, 0.9416], ["N", 0.6633, 0.69, 0.869], ["N", 0.8245, 0.2101, 0.6428], ["N", 0.3608, 0.4248, 0.9144], ["Y", 0.2124, 0.1805, 0.9376], ["N", 0.0212, 0.7084, 0.8941], ["O", 0.5707, 0.3838, 0.8639], ["N", 0.0132, 0.9538, 0.6409], ["O", 0.9314, 0.4271, 0.858], ["N", 0.7275, 0.5591, 0.7149], ["Y", 0.4159, 0.5825, 0.8752], ["Y", 0.8111, 0.0326, 0.9357], ["Y", 0.517, 0.1707, 0.7127], ["Y", 0.9668, 0.125, 0.6601], ["O", 0.328, 0.4817, 0.8346], ["O", 0.268, 0.9587, 0.8484], ["Y", 0.8785, 0.4981, 0.8011], ["B", 0.6634, 0.4896, 0.9605], ["O", 0.9532, 0.2273, 0.7442], ["Y", 0.0707, 0.4449, 0.7264], ["O", 0.2943, 0.6499, 0.9574]]}, "definitions": "The barrier for holes is the channel's valence edge less the insulator's, and that for electrons is the insulator's conduction edge less the channel's. By our own rule, the glass's valence edge passes over one filled level for every 20 anions, which in oxides usually puts it 0.2 to 0.7 eV under the highest, and with nitrogen can put it further. Its conduction edge passes over up to as many empty levels that are spread over fewer than ten atoms.", "run_times": ["r²SCAN and HSE06 on the channel's crystal (4 atoms): 11 s on 16 vCPUs (Intel Xeon).", "melt, quench and vibrations of the glass with PET-MAD, 6 runs (115 atoms): 1,959 to 2,576 s each on 4 vCPUs (AMD EPYC).", "r²SCAN relaxation of the glass in the DFT code, 6 runs (115 atoms): 217 to 849 s each on 16 vCPUs (Intel Xeon).", "levels of the glass in the DFT code, once with HSE06 and twice with dielectric-dependent PBE0, 6 runs (115 atoms): 375 to 1,295 s each on 16 vCPUs (Intel Xeon).", "melt and quench of the insulator on the channel with PET-MAD, 10 runs (291 atoms): 919 to 2,145 s each on 16 vCPUs (AMD EPYC).", "r²SCAN relaxation of the stack in the DFT code, 10 runs (381 atoms): 495 to 1,134 s each on 16 vCPUs (Intel Xeon)."]}